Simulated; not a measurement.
{"formula": "Ga2SbSe4", "space_group": "P4/nnc", "property": "doping limits", "method": {"name": "r²SCAN+rVV10 supercells of the charged native defects, at one k-point, corrected for their size, and set against HSE06's band edges", "program": "VASP 6.6.1, with our DFT code for the band edges and the permittivity, and pydefect 0.10.1 for the correction", "known_error": "Where two crystals' limits differed by 0.75 eV or more, the one with the lower value had reached the higher measured carrier density in 26 of 26 p-type pairs, mostly against three oxides, and 36 of 47 n-type ones, and in wide gaps the limits can be too hopeful by 0.7 eV or more."}, "notes": ["The limits are from vacancies of Ga, Sb and Se; the vacancy of a whole SbSe₄ group; interstitial Ga, Sb and Se; the antisites Ga on Sb, Ga on Se, Sb on Ga, Sb on Se, Se on Ga and Se on Sb. Net charges are in brackets, with any spin. The elements' usual charges are no guide here, so each is taken with its electrons paired at growing charges of both signs, up to one that is too great for it, and beyond 4 only as far as its ions' full charges lead. Unpaired electrons are tried where one of those states has a level for them. A listed state needn't be the defect's stable one anywhere in the gap, and at a high charge may include carriers that the host traps beside it. A defect that rebuilds its bonds in a way that wasn't calculated may cost less, which would make a limit too hopeful. No group was calculated as an interstitial. The supercell has 56 atoms, and its images lie 10.8 Å apart. There, at one mean-value k-point, away from Γ, VASP relaxed 219 defect structures with PBEsol, and then, with r²SCAN+rVV10, each defect's best at each charge that it held. A relaxation stops, often at its first step in the second functional, once it is predicted to gain under 4 meV more in the first or 8 meV in the second, and that gain is counted. One that runs out of steps may have up to 50 meV left. The size correction (after Kumagai and Oba) uses a static permittivity of 11 to 27 by axis.", "A limit is the Fermi level at which the first of these native defects costs nothing, and says nothing of whether a dopant dissolves or is shallow.", "The remaining notes are on the crystal's structure and ground state.", "The gap in r²SCAN+rVV10 is typically 20 to 30% too narrow, by our tests."], "caution": "Some of these results are doubtful; see the notes after them.", "values": {"host_band_gap_eV": 2.48, "p_type_limit_above_valence_band_eV": 0.42, "n_type_limit_below_conduction_band_eV": 1.01, "growth_for_these_limits": "the best for each doping"}, "structure": {"origin_choice": 2, "cell": {"a": 7.666, "c": 12.523}, "sites": [["Ga", "4c", 0.25, 0.75, 0.75], ["Ga", "4d", 0.25, 0.75, 0], ["Sb", "4e", 0.25, 0.25, 0.128], ["Se", "16k", 0.0746, 0.585, 0.126]], "relaxed_in": "r²SCAN+rVV10", "starting_structure": "a guess, made by putting other elements into another crystal's structure, and relaxing or resizing it with learned potentials"}, "ground_state": {"method": "r²SCAN+rVV10", "program": "our DFT code", "energy_above_hull_meV_per_atom": 0, "magnetic_order": "none"}, "notes_on_the_results": {"notes": ["Aligned by the mean electrostatic potential, HSE06's valence-band top lies 0.20 eV below r²SCAN+rVV10's, and its conduction-band bottom 0.26 eV above r²SCAN+rVV10's, whose gap is 2.02 eV with the supercell's settings. These values leave out spin–orbit coupling, which narrows the ground state's gap by 0.07 eV. The chemical potentials are bounded by the crystal's competing phases, calculated in our DFT code with r²SCAN+rVV10 at 0 K. Any lower form of its own formula is ignored.", "p-type limit: 0.42 eV, counted from the valence-band top into the gap. With the Fermi level there, interstitial Sb (3+) costs nothing. This is in the growth that favours p-type doping most, with chemical potentials, counted from the elements at 0 K, of −1.14 eV for Ga, −0.12 eV for Sb and −0.40 eV for Se, in equilibrium with solid Ga₂Se₃ from the Materials Project and solid Sb₂Se₃ from the Materials Project.", "In that growth, with the Fermi level at the valence-band top, the formation energies, in the order in which the donors would pin it, are −1.26 eV for interstitial Sb (3+), −0.51 eV for interstitial Sb (2+, spin 1/2), −1.10 eV for interstitial Sb (5+), −0.62 eV for interstitial Sb (4+, spin 1/2), −0.23 eV for Sb on Ga (2+), −0.06 eV for interstitial Se (4+), 0.10 eV for interstitial Ga (3+), 0.11 eV for interstitial Se (3+, spin 1/2), 0.21 eV for Sb on Ga (4+), 0.26 eV for interstitial Ga (2+, spin 1/2), 0.33 eV for interstitial Se (2+), 0.23 eV for interstitial Ga (+), 0.48 eV for the Se vacancy (2+), 0.70 eV for Ga on Sb (2+), 1.06 eV for Ga on Se (3+), 0.45 eV for Sb on Ga (+, spin 1/2), 0.47 eV for interstitial Sb (+), 2.20 eV for the Ga vacancy (3+, spin 1), 2.71 eV for Se on Ga (3+), 0.95 eV for Se on Sb (+), 2.00 eV for Ga on Se (2+, spin 1/2), 1.10 eV for Sb on Se (+), 1.21 eV for interstitial Se (+, spin 1/2), 2.43 eV for Se on Ga (2+, spin 1/2), 2.49 eV for the Ga vacancy (2+, spin 1/2), 1.83 eV for Se on Ga (+), 1.93 eV for the Se vacancy (+, spin 1/2), 6.20 eV for the SbSe₄ vacancy (3+), 2.69 eV for Ga on Se (+), 2.99 eV for the Ga vacancy (+), 6.60 eV for the SbSe₄ vacancy (2+, spin 1/2) and 7.93 eV for the SbSe₄ vacancy (+). Where a defect costs more at a greater charge, by these energies it never takes that charge with the Fermi level in the gap. Interstitial Sb (3+) has 4 Se at 2.86 to 2.90 Å and 1 Sb at 3.03 Å, and one Sb atom has moved 0.9 Å towards it.", "n-type limit: 1.01 eV, counted from the conduction-band bottom into the gap. With the Fermi level there, the Ga vacancy (3−) costs nothing. This is in the growth that favours n-type doping most, with chemical potentials, counted from the elements at 0 K, of −0.95 eV for Ga, 0.00 eV for Sb and −0.52 eV for Se, in equilibrium with elemental Sb and solid Ga₂Se₃ from the Materials Project.", "In that growth, with the Fermi level at the conduction-band bottom, the formation energies, in the order in which the acceptors would pin it, are −3.02 eV for the Ga vacancy (3−), −1.87 eV for the Sb vacancy (3−), −1.16 eV for the Sb vacancy (2−, spin 1/2), −0.93 eV for the Ga vacancy (2−, spin 1/2), −2.00 eV for Se on Ga (5−), −1.17 eV for Se on Ga (3−), −0.39 eV for Sb on Se (−), −1.43 eV for Sb on Ga (4−), −1.36 eV for Se on Ga (4−, spin 1/2), −0.98 eV for Se on Sb (3−), −0.63 eV for Ga on Sb (2−), −0.92 eV for Sb on Ga (3−, spin 1/2), −1.22 eV for the Sb vacancy (4−, spin 1/2), −0.87 eV for Sb on Se (3−), −0.75 eV for the Se vacancy (3−, spin 1/2), −0.47 eV for Sb on Ga (2−), −0.63 eV for the Se vacancy (4−), −0.25 eV for Se on Sb (2−, spin 1/2), −0.60 eV for the Sb vacancy (5−), −0.12 eV for the Sb vacancy (−), −0.15 eV for the Se vacancy (2−), −0.01 eV for Ga on Sb (−, spin 1/2), 0.09 eV for Se on Ga (2−, spin 1/2), 0.34 eV for Ga on Se (3−), 1.21 eV for interstitial Ga (4−, spin 1/2), 1.00 eV for interstitial Sb (3−, spin 1), 1.37 eV for interstitial Se (3−, spin 1/2), 1.92 eV for interstitial Se (4−), 0.97 eV for Ga on Se (2−, spin 1/2), 1.25 eV for interstitial Sb (2−, spin 1/2), 0.64 eV for Sb on Ga (−, spin 1/2), 0.64 eV for Se on Sb (−), 1.43 eV for interstitial Se (2−), 2.09 eV for interstitial Ga (2−, spin 1/2), 1.06 eV for the Se vacancy (−, spin 1/2), 1.21 eV for Se on Ga (−), 1.22 eV for the Ga vacancy (−, spin 1), 1.31 eV for interstitial Sb (−), 4.46 eV for the SbSe₄ vacancy (3−), 1.77 eV for Ga on Se (−), 1.86 eV for interstitial Se (−, spin 1/2), 2.38 eV for interstitial Ga (−), 5.32 eV for the SbSe₄ vacancy (2−, spin 1/2) and 6.85 eV for the SbSe₄ vacancy (−). Where a defect costs more at a greater charge, by these energies it never takes that charge with the Fermi level in the gap. For interstitial Sb (4−) there is only a rough estimate from PBEsol, by which it would pin the Fermi level later. Around the Ga vacancy (3−), its 4 nearest Se (at first 2.43 Å away) move about 0.1 Å outwards.", "HSE06 often falls short in a gap this wide. DD-RSH-CAM, a hybrid whose exact exchange follows the crystal's screening in r²SCAN, puts the band edges 2.7 eV apart, by our DFT code and without spin–orbit coupling. With its edges in place of HSE06's, the same defects would give an n-type limit of 1.21 eV. In our tests on four oxides and nitrides, published n-type limits lay within about 0.2 eV of DD-RSH-CAM's, and three p-type ones between the two hybrids'.", "The Ga vacancy (4+), the Sb vacancy (+), the Se vacancy (4+), the Se vacancy (3+), Ga on Sb (4+), Ga on Sb (+), Ga on Sb (3+), Ga on Se (5+), Ga on Se (4+), Sb on Ga (3+), Sb on Se (3+), Sb on Se (2+), Se on Sb (3+) and Se on Sb (2+) are left out, since each doesn't hold that charge here, and takes electrons from the valence band or from distant atoms. Interstitial Ga (3−), Ga on Sb (4−), Ga on Sb (3−), Sb on Se (2−), Se on Sb (5−) and Se on Sb (4−) are left out, since each doesn't hold that charge here, and gives electrons to the conduction band or to distant atoms. Whether a defect holds a charge was tested only in PBEsol or r²SCAN, so a state that is left out might be held with the Fermi level between r²SCAN's band edge and HSE06's. A hole or an electron in a wide orbital that is made of a band's own states is taken to move with that band's edge from r²SCAN to HSE06. The formation energies above include that change, which is 0.80 eV for the Ga vacancy (+), 0.60 eV for the Ga vacancy (3+, spin 1), 0.60 eV for the Ga vacancy (2+, spin 1/2), 0.40 eV for interstitial Ga (3+), 0.20 eV for interstitial Ga (2+, spin 1/2), 0.40 eV for Sb on Ga (4+), 0.40 eV for Se on Ga (3+), 0.40 eV for the Ga vacancy (−, spin 1), 0.20 eV for the Ga vacancy (2−, spin 1/2), 0.53 eV for the Sb vacancy (5−), 0.53 eV for interstitial Ga (−), 0.53 eV for interstitial Ga (2−, spin 1/2), 0.26 eV for interstitial Sb (2−, spin 1/2) and 0.53 eV for interstitial Se (4−)."]}, "run_times": {"this_property": ["Our DFT code, r²SCAN single point (28 atoms, 18 k-points): 26 s on 4 vCPUs (Intel Xeon).", "Our DFT code, r²SCAN single point (28 atoms, 75 k-points): 8 s on 16 vCPUs (AMD EPYC).", "Our DFT code, r²SCAN single point with band energies (28 atoms, 18 k-points, bands at 24 k-points): 14 s on 16 vCPUs (AMD EPYC).", "Our DFT code, r²SCAN single point with band energies, 2 runs (28 atoms): 25 s (18 k-points, bands at 3 k-points) and 49 s (32 k-points, bands at 4 k-points) on 4 vCPUs (Intel Xeon).", "Our DFT code, HSE06 single point with band energies (28 atoms, 18 k-points, bands at 2 k-points): 3.5 min on 32 vCPUs (Intel Xeon).", "Our DFT code, r²SCAN DFPT Γ-point phonons, permittivity and Born charges with their ground state (28 atoms, 36 k-points, further k-points of its own for the field's response): 1.7 min on 16 vCPUs (AMD EPYC).", "pydefect, finite-size charge corrections, 304 runs: 2 to 4 s each on 4 vCPUs, summing to 13 min.", "Our DFT code, r²SCAN DFPT permittivity and Born charges with their ground state (28 atoms, 36 k-points, further k-points of its own for the field's response): 48 s on 16 vCPUs (Intel Xeon).", "Our DFT code, RPA@r²SCAN dielectric matrix at one q-point with its ground state (28 atoms, 1 k-point, 3,070 empty bands, 100 eV screening cutoff): 3.6 min on 16 vCPUs (Intel Xeon).", "Our DFT code, DD-RSH-CAM single point (28 atoms, 18 k-points): 6.7 min on 32 vCPUs (Intel Xeon).", "Our DFT code, DD-RSH-CAM's screened stand-in single point with band energies (28 atoms, 18 k-points, bands at 3 k-points): 6.0 min on 32 vCPUs (Intel Xeon).", "Its runs, timed or not, include those on the perfect crystal, and any on an element, but not those behind its hull of competing phases."]}}